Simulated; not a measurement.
{"material": "Ir on GaAs(001)", "family": "semiconductors under one contact", "design": {"semiconductor": "GaAs", "face": "(001)", "contact": "Ir"}, "name": "Ir on GaAs(001)", "semiconductor": "GaAs", "semiconductor_face": "(001)", "contact": "Ir", "contact_structure": "fcc", "contact_space_group": "Fm-3m", "spin": "none, so any magnetic order is left out", "terminating_element": null, "segregated_element": null, "method": "Periodic cells of alternating semiconductor and contact, each with two interfaces and its own orientation of the contact, which takes the strain. The learned potential PET-MAD chose each cell's endings and arrangement. Our DFT code then relaxed all but the semiconductor's middle in r²SCAN (PAW, 480 eV). A barrier joins r²SCAN's Fermi level to the bulk's HSE06 band edges through the electrostatic potential in that middle, with spin–orbit coupling in the valence edge. It and the interface energy are means of the cell's two interfaces. The interface energy is against the bulk semiconductor and the strained contact, whose strain energy is the learned potential's, at the chemical potentials given, which are in the middle of any range that is left free, and against the pure element for any added atoms. That with no reservoir has each cell at the potentials that favour it least, of those that the two crystals allow. A relaxation has settled once its forces are under 0.12 eV/Å and the next step promises under 0.03 eV, or once they are under 0.35 eV/Å and two steps have gained under 0.03 eV.", "check_against_measurements": {"summary": "The calculated electron barriers were compared with 84 published values, for cleanly laid metals and a few silicides on 16 semiconductors, and their difference between two semiconductors under one contact was 0.42 eV off (root mean square), or 0.38 eV without two partly finished cases. Diamond, SiC, GaN and ZnO were then set aside, as their barriers had been 0.6 to 1.2 eV off in separate checks of changing the contact, and on the other eleven it was 0.30 eV off, against 0.58 eV for predicting none, with barriers that were 0.16 eV too low on average, and nearly 0.4 eV on ZnS, ZnTe and CdTe. The difference between two contacts on one III–V crystal was worse than predicting none, and so was that between two nitrides or other such compounds on Si or Ge. On Ge, counting a later comparison, six of the seven contacts that were calculated under 0.35 eV measure 0.49 to 0.60. The ordered alloys, InAs, GaSb, AlSb, AlP, BP, BAs, BeTe, CdSe, the polar faces of CdS, compound contacts on any of these but Si and Ge, hole barriers, interface energies and the effect of changing the face are unchecked.", "properties": {"electron barrier": {"bar": "missed, with an error in a change of 0.42 eV, against a bar of 0.40 and 1.50 for predicting no change, once two partly finished cases are counted", "least_change_taken_as_resolved": "0.45 eV"}}, "failed": {"a barrier's change between two contacts on one III–V crystal": "an error in a change of 0.22 eV, against a bar of 0.40 and 0.17 for predicting no change", "a barrier's change between two nitrides or other such compounds on Si or Ge": "an error in a change of 0.36 eV, against a bar of 0.40 and 0.26 for predicting no change"}}, "notes": ["arsenic's chemical potential is against its layers as r²SCAN relaxed them, which lie much further apart than in grey arsenic", "every interface is clean and at 0 K; the search lets the outer 3 to 4 Å of each crystal mix, which for a reactive metal can take up most or all of the contact, as that may be only 11 Å thick", "the search is short and can miss the lowest arrangement, and the barriers have no image lowering or band bending", "the k-mesh is shifted to leave out the zone's centre, so states at a band's very edge aren't sampled; a negative barrier means that the Fermi level lies in the band, and its size is rough", "VASP supplied the band edges' small steps from the k-mesh to the true extrema, and the spin–orbit shift"], "electron_barrier_eV": 0.74, "hole_barrier_eV": 0.48, "hse06_band_gap_eV": 1.23, "interface_energy_J_per_m2": 1.18, "interface_energy_with_no_reservoir_J_per_m2": 1.4, "values_are": "means over the cells", "cells_without_a_result": 0, "barrier_standard_error_eV": 0.07, "barrier_standard_error_is": "from the 0.14 eV by which such a contact's cells usually scatter", "chemical_potentials_against_the_elements_eV": {"Ga": -0.45, "As": -0.45, "Ir": 0.0}, "cells": [{"contact_face": "(110)", "contact_strains_percent": [4.3, -1.7], "area_angstrom2": 64.3, "formula": "As34Ga37Ir62", "electron_barrier_eV": 0.67, "hole_barrier_eV": 0.56, "interface_energy_J_per_m2": 0.99, "k_mesh": [4, 4, 1], "largest_force_eV_per_angstrom": 0.079, "relaxation_settled": true, "thickest_mixed_layer_angstrom": 0.6, "contact_atoms": 62, "contact_atoms_over_3.6_angstrom_from_the_semiconductors": 38, "structure_from_the_learned_potential": {"lattice_angstrom": [[8.019, 0.0, 0.0], [0.0, 8.019, 0.0], [-0.005, 3.964, 38.783]], "species": ["Ir", "Ir", "Ir", "Ir", "Ir", "Ir", "Ir", "Ir", "Ir", "Ir", "Ir", "Ir", "Ir", "Ir", "Ir", "Ir", "Ir", "Ir", "Ga", "Ga", "Ga", "Ga", "Ir", "As", "As", "As", "As", "Ga", "Ga", "Ga", "Ga", "As", "As", "As", "As", "Ga", "Ga", "Ga", "Ga", "As", "As", "As", "As", "Ga", "Ga", "Ga", "Ga", "As", "As", "As", "As", "Ga", "Ga", "Ga", "Ga", "As", "As", "As", "As", "Ga", "Ga", "Ga", "Ga", "As", "As", "As", "As", "Ga", "Ga", "Ga", "Ga", "As", "As", "As", "As", "Ga", "Ga", "Ga", "Ga", "As", "As", "As", "As", "Ga", "Ga", "Ga", "Ga", "Ir", "As", "As", "Ga", "Ir", "Ir", "Ir", "Ir", "Ir", "Ir", "Ir", "Ir", "Ir", "Ir", "Ir", "Ir", "Ir", "Ir", "Ir", "Ir", "Ir", "Ir", "Ir", "Ir", "Ir", "Ir", "Ir", "Ir", "Ir", "Ir", "Ir", "Ir", "Ir", "Ir", "Ir", "Ir", "Ir", "Ir", "Ir", "Ir", "Ir", "Ir", "Ir", "Ir", "Ir", "Ir"], "cartesian_positions_angstrom": [[1.99, 1.997, -17.014], [6.011, 1.998, -17.008], [6.005, 7.337, -16.924], [6.005, 4.681, -16.912], [1.996, 7.339, -16.932], [1.997, 4.68, -16.934], [8.014, 6.009, -15.626], [8.01, 0.664, -15.647], [8.011, 3.332, -15.644], [4.001, 6.011, -15.603], [4.0, 0.653, -15.618], [4.001, 3.346, -15.616], [6.032, 1.998, -14.387], [1.979, 2.0, -14.39], [5.97, 4.629, -14.173], [2.025, 4.632, -14.186], [5.97, 7.388, -14.174], [2.03, 7.391, -14.178], [4.0, 0.431, -13.037], [3.996, 3.563, -13.044], [-0.012, 3.487, -13.021], [8.007, 0.509, -13.018], [8.011, 6.009, -12.96], [5.609, 6.008, -12.223], [2.38, 6.009, -12.228], [4.008, 2.0, -11.192], [-0.001, 2.0, -11.155], [6.747, 6.011, -9.91], [1.281, 6.008, -9.895], [2.005, 2.001, -9.803], [6.013, 2.003, -9.803], [6.044, 7.957, -8.528], [6.044, 4.066, -8.526], [1.98, 7.959, -8.523], [1.981, 4.061, -8.521], [4.013, 7.96, -7.121], [4.012, 4.065, -7.121], [0.001, 0.009, -7.064], [0.001, 3.997, -7.062], [4.01, 6.012, -5.656], [4.012, 2.002, -5.729], [8.019, 6.012, -5.662], [8.019, 2.001, -5.655], [6.015, 2.005, -4.253], [6.015, 6.015, -4.253], [2.005, 2.005, -4.253], [2.005, 6.015, -4.253], [6.015, 4.01, -2.835], [6.015, 0.0, -2.835], [2.005, 4.01, -2.835], [2.005, 0.0, -2.835], [0.0, 0.0, -1.418], [0.0, 4.01, -1.418], [4.01, 0.0, -1.418], [4.01, 4.01, -1.418], [0.0, 2.005, 0.0], [0.0, 6.015, 0.0], [4.01, 2.005, 0.0], [4.01, 6.015, 0.0], [2.005, 6.015, 1.418], [2.005, 2.005, 1.418], [6.015, 6.015, 1.418], [6.015, 2.005, 1.418], [2.005, 0.0, 2.835], [2.005, 4.01, 2.835], [6.015, 0.0, 2.835], [6.015, 4.01, 2.835], [4.01, 4.01, 4.253], [4.01, 0.0, 4.253], [8.019, 4.01, 4.253], [8.019, 0.0, 4.253], [4.009, 6.009, 5.705], [3.995, 2.008, 5.652], [8.02, 6.01, 5.705], [8.028, 2.009, 5.651], [6.011, 2.074, 7.024], [2.001, 2.059, 7.081], [6.014, 5.931, 7.147], [2.004, 6.012, 7.146], [6.015, 0.063, 8.436], [2.01, 0.056, 8.504], [1.999, 3.994, 8.552], [6.01, 3.928, 8.603], [4.21, 0.411, 9.995], [7.805, 0.422, 10.002], [3.962, 3.619, 10.035], [0.036, 3.615, 10.035], [1.996, 0.024, 11.035], [1.995, 5.628, 11.26], [6.009, 5.999, 11.276], [6.006, 1.906, 11.707], [3.637, 2.004, 11.918], [0.357, 2.007, 11.926], [3.996, 4.668, 12.332], [-0.012, 4.67, 12.326], [4.161, 7.368, 12.394], [7.849, 7.37, 12.394], [2.0, 0.655, 13.647], [1.998, 3.302, 13.688], [6.004, 5.937, 13.752], [1.99, 5.982, 13.748], [6.003, 3.313, 13.786], [6.004, 0.553, 13.878], [0.012, 1.952, 15.006], [3.982, 1.953, 15.024], [8.018, 4.605, 15.078], [3.989, 4.606, 15.083], [3.986, 7.303, 15.105], [0.002, 7.302, 15.102], [1.994, 3.293, 16.423], [6.001, 3.285, 16.443], [1.994, 5.966, 16.435], [6.002, 5.958, 16.451], [1.995, 0.621, 16.404], [5.999, 0.628, 16.488], [8.0, 4.624, 17.785], [4.004, 4.626, 17.791], [8.003, 7.303, 17.786], [4.0, 7.301, 17.792], [8.014, 1.954, 17.74], [3.99, 1.954, 17.78], [6.002, 5.962, 19.143], [1.993, 5.963, 19.126], [6.007, 0.622, 19.143], [1.986, 0.622, 19.12], [6.007, 3.283, 19.124], [1.986, 3.284, 19.111], [3.996, 7.31, 20.47], [8.006, 7.315, 20.452], [3.999, 1.954, 20.452], [8.006, 1.954, 20.468], [3.996, 4.617, 20.467], [8.005, 4.611, 20.449]]}, "structure_relaxed_in_r2scan": {"lattice_angstrom": [[8.019, 0.0, 0.0], [0.0, 8.019, 0.0], [0.0, 3.974, 38.757]], "species": ["Ir", "Ir", "Ir", "Ir", "Ir", "Ir", "Ir", "Ir", "Ir", "Ir", "Ir", "Ir", "Ir", "Ir", "Ir", "Ir", "Ir", "Ir", "Ga", "Ga", "Ga", "Ga", "Ir", "As", "As", "As", "As", "Ga", "Ga", "Ga", "Ga", "As", "As", "As", "As", "Ga", "Ga", "Ga", "Ga", "As", "As", "As", "As", "Ga", "Ga", "Ga", "Ga", "As", "As", "As", "As", "Ga", "Ga", "Ga", "Ga", "As", "As", "As", "As", "Ga", "Ga", "Ga", "Ga", "As", "As", "As", "As", "Ga", "Ga", "Ga", "Ga", "As", "As", "As", "As", "Ga", "Ga", "Ga", "Ga", "As", "As", "As", "As", "Ga", "Ga", "Ga", "Ga", "Ir", "As", "As", "Ga", "Ir", "Ir", "Ir", "Ir", "Ir", "Ir", "Ir", "Ir", "Ir", "Ir", "Ir", "Ir", "Ir", "Ir", "Ir", "Ir", "Ir", "Ir", "Ir", "Ir", "Ir", "Ir", "Ir", "Ir", "Ir", "Ir", "Ir", "Ir", "Ir", "Ir", "Ir", "Ir", "Ir", "Ir", "Ir", "Ir", "Ir", "Ir", "Ir", "Ir", "Ir", "Ir"], "cartesian_positions_angstrom": [[1.987, 1.997, -16.983], [6.011, 2.003, -16.982], [6.002, 7.336, -16.941], [6.0, 4.684, -16.935], [2.001, 7.341, -16.938], [1.999, 4.684, -16.944], [8.013, 6.01, -15.64], [8.008, 0.686, -15.648], [8.01, 3.313, -15.642], [4.001, 6.009, -15.611], [4.002, 0.664, -15.626], [3.996, 3.335, -15.624], [6.015, 1.999, -14.351], [1.982, 1.997, -14.352], [5.977, 4.659, -14.212], [2.011, 4.664, -14.227], [5.988, 7.359, -14.223], [2.022, 7.355, -14.212], [4.002, 0.492, -13.084], [3.994, 3.508, -13.084], [-0.011, 3.471, -13.05], [8.016, 0.529, -13.052], [8.011, 6.009, -12.954], [5.581, 6.015, -12.21], [2.419, 6.003, -12.205], [4.008, 2.0, -11.177], [-0.001, 2.0, -11.15], [6.797, 6.014, -9.931], [1.248, 6.014, -9.915], [2.001, 2.002, -9.798], [6.017, 2.005, -9.796], [6.039, 7.949, -8.53], [6.039, 4.08, -8.531], [1.986, 7.953, -8.521], [1.986, 4.072, -8.524], [4.014, 7.962, -7.126], [4.014, 4.066, -7.127], [-0.0, 0.008, -7.071], [0.0, 4.0, -7.072], [4.01, 6.014, -5.653], [4.012, 2.004, -5.731], [8.019, 6.013, -5.66], [8.019, 2.004, -5.658], [6.015, 2.005, -4.253], [6.015, 6.015, -4.253], [2.005, 2.005, -4.253], [2.005, 6.015, -4.253], [6.015, 4.01, -2.835], [6.015, 0.0, -2.835], [2.005, 4.01, -2.835], [2.005, 0.0, -2.835], [0.0, 0.0, -1.418], [0.0, 4.01, -1.418], [4.01, 0.0, -1.418], [4.01, 4.01, -1.418], [0.0, 2.005, 0.0], [0.0, 6.015, 0.0], [4.01, 2.005, 0.0], [4.01, 6.015, 0.0], [2.005, 6.015, 1.418], [2.005, 2.005, 1.418], [6.015, 6.015, 1.418], [6.015, 2.005, 1.418], [2.005, 0.0, 2.835], [2.005, 4.01, 2.835], [6.015, 0.0, 2.835], [6.015, 4.01, 2.835], [4.01, 4.01, 4.253], [4.01, 0.0, 4.253], [8.019, 4.01, 4.253], [8.019, 0.0, 4.253], [4.006, 6.006, 5.712], [4.0, 2.007, 5.648], [8.027, 6.008, 5.712], [8.024, 2.006, 5.646], [6.013, 2.067, 7.03], [2.0, 2.023, 7.068], [6.017, 5.923, 7.147], [2.006, 5.988, 7.176], [6.018, 0.056, 8.441], [2.032, 0.05, 8.504], [1.995, 3.938, 8.552], [6.016, 3.925, 8.614], [4.201, 0.417, 10.001], [7.793, 0.422, 10.032], [3.953, 3.622, 10.05], [0.048, 3.607, 10.074], [1.978, 0.11, 11.04], [1.994, 5.681, 11.254], [6.015, 5.994, 11.29], [5.982, 1.904, 11.668], [3.645, 2.02, 11.97], [0.304, 2.006, 12.018], [3.986, 4.69, 12.332], [0.01, 4.684, 12.345], [4.139, 7.372, 12.378], [7.886, 7.357, 12.415], [1.995, 0.662, 13.673], [2.003, 3.32, 13.694], [5.999, 5.962, 13.768], [1.996, 5.992, 13.748], [6.003, 3.315, 13.751], [6.004, 0.574, 13.844], [0.012, 1.968, 15.006], [3.993, 1.965, 15.032], [8.019, 4.622, 15.077], [3.992, 4.621, 15.075], [3.996, 7.313, 15.085], [-0.002, 7.314, 15.095], [1.998, 3.303, 16.408], [6.006, 3.29, 16.424], [1.997, 5.972, 16.429], [6.003, 5.966, 16.439], [1.996, 0.621, 16.407], [6.004, 0.637, 16.466], [8.001, 4.636, 17.755], [4.005, 4.638, 17.756], [8.01, 7.313, 17.762], [4.001, 7.311, 17.762], [8.021, 1.967, 17.722], [3.989, 1.968, 17.752], [6.005, 5.968, 19.119], [1.996, 5.974, 19.115], [6.014, 0.626, 19.12], [1.987, 0.634, 19.112], [6.011, 3.296, 19.109], [1.989, 3.294, 19.099], [3.998, 7.307, 20.447], [8.012, 7.312, 20.44], [4.004, 1.964, 20.43], [8.007, 1.964, 20.446], [4.002, 4.635, 20.443], [8.009, 4.63, 20.433]]}}, {"contact_face": "(100)", "contact_strains_percent": [-1.7, -1.7], "area_angstrom2": 64.3, "formula": "As34Ga32Ir63", "electron_barrier_eV": 0.82, "hole_barrier_eV": 0.41, "interface_energy_J_per_m2": 1.15, "rough_electron_barriers_at_the_semiconductors_upper_and_lower_faces_from_the_field_in_its_middle_eV": [0.97, 0.67], "k_mesh": [4, 4, 1], "largest_force_eV_per_angstrom": 0.076, "relaxation_settled": true, "thickest_mixed_layer_angstrom": 0.6, "contact_atoms": 63, "contact_atoms_over_3.6_angstrom_from_the_semiconductors": 39, "structure_from_the_learned_potential": {"lattice_angstrom": [[8.019, 0.0, 0.0], [0.0, 8.019, 0.0], [2.406, 2.774, 36.717]], "species": ["Ir", "Ir", "Ir", "Ir", "Ir", "Ir", "Ir", "Ir", "Ir", "Ir", "Ir", "Ir", "Ir", "Ir", "Ir", "Ir", "Ir", "Ir", "As", "As", "As", "Ga", "Ga", "Ga", "Ir", "Ga", "As", "As", "As", "As", "Ga", "Ga", "Ga", "Ga", "As", "As", "As", "As", "Ga", "Ga", "Ga", "Ga", "As", "As", "As", "As", "Ga", "Ga", "Ga", "Ga", "As", "As", "As", "As", "Ga", "Ga", "Ga", "Ga", "As", "As", "As", "As", "Ga", "Ga", "Ga", "Ga", "As", "As", "As", "As", "Ga", "Ga", "Ga", "Ga", "As", "As", "As", "As", "Ga", "Ga", "Ga", "Ga", "As", "As", "Ir", "Ir", "Ir", "Ir", "As", "Ir", "Ir", "Ir", "Ir", "Ir", "Ir", "Ir", "Ir", "Ir", "Ir", "Ir", "Ir", "Ir", "Ir", "Ir", "Ir", "Ir", "Ir", "Ir", "Ir", "Ir", "Ir", "Ir", "Ir", "Ir", "Ir", "Ir", "Ir", "Ir", "Ir", "Ir", "Ir", "Ir", "Ir", "Ir", "Ir", "Ir", "Ir", "Ir", "Ir"], "cartesian_positions_angstrom": [[3.637, 5.9, -14.588], [0.966, 5.925, -14.572], [6.333, 0.576, -14.571], [3.647, 0.578, -14.564], [6.317, 5.919, -14.56], [6.292, 3.214, -14.558], [3.651, 3.272, -14.556], [0.912, 0.558, -14.559], [0.94, 3.241, -14.536], [2.303, 1.914, -12.716], [2.322, 7.282, -12.684], [7.611, 4.56, -12.684], [4.996, 7.273, -12.68], [4.97, 1.903, -12.609], [4.951, 4.565, -12.539], [7.672, 1.912, -12.522], [2.28, 4.604, -12.51], [7.684, 7.265, -12.505], [3.729, 6.097, -10.958], [3.484, 3.037, -10.95], [0.625, 5.738, -10.89], [1.219, 0.723, -10.864], [6.2, 0.572, -10.861], [6.45, 3.272, -10.8], [6.193, 5.936, -10.408], [2.15, 5.917, -8.949], [6.076, 7.743, -8.634], [6.067, 4.188, -8.598], [1.911, 0.246, -8.503], [1.992, 3.63, -8.406], [4.082, 0.032, -7.188], [4.032, 3.972, -7.112], [7.959, 0.023, -7.068], [8.009, 4.033, -7.069], [4.01, 6.026, -5.726], [4.06, 1.981, -5.685], [8.016, 6.034, -5.652], [7.978, 2.02, -5.657], [6.015, 2.005, -4.253], [6.015, 6.015, -4.253], [2.005, 2.005, -4.253], [2.005, 6.015, -4.253], [6.015, 4.01, -2.835], [6.015, 0.0, -2.835], [2.005, 4.01, -2.835], [2.005, 0.0, -2.835], [0.0, 0.0, -1.418], [0.0, 4.01, -1.418], [4.01, 0.0, -1.418], [4.01, 4.01, -1.418], [0.0, 2.005, 0.0], [0.0, 6.015, 0.0], [4.01, 2.005, 0.0], [4.01, 6.015, 0.0], [2.005, 6.015, 1.418], [2.005, 2.005, 1.418], [6.015, 6.015, 1.418], [6.015, 2.005, 1.418], [2.005, 0.0, 2.835], [2.005, 4.01, 2.835], [6.015, 0.0, 2.835], [6.015, 4.01, 2.835], [4.01, 4.01, 4.253], [4.01, 0.0, 4.253], [8.019, 4.01, 4.253], [8.019, 0.0, 4.253], [4.016, 6.014, 5.7], [3.995, 2.004, 5.635], [8.014, 6.014, 5.701], [8.036, 2.004, 5.649], [6.006, 2.009, 7.01], [2.018, 2.008, 7.084], [2.005, 6.017, 7.132], [6.016, 6.017, 7.161], [5.971, 0.089, 8.518], [5.969, 3.925, 8.52], [1.994, 3.988, 8.542], [1.996, 0.025, 8.54], [7.988, 0.447, 9.942], [7.986, 3.567, 9.944], [3.952, 0.358, 10.044], [3.948, 3.651, 10.046], [5.943, 6.015, 10.87], [1.3, 6.014, 11.143], [0.339, 2.005, 11.843], [3.728, 2.003, 11.886], [7.48, 7.407, 12.318], [7.476, 4.616, 12.321], [6.049, 2.012, 12.346], [2.061, 7.955, 12.377], [2.061, 4.077, 12.383], [4.64, 4.597, 12.401], [4.64, 7.429, 12.403], [6.046, 6.014, 14.238], [3.32, 6.012, 14.263], [0.708, 6.012, 14.335], [6.043, 0.651, 14.396], [0.681, 3.292, 14.398], [0.679, 0.71, 14.4], [6.045, 3.355, 14.404], [3.387, 3.294, 14.435], [3.384, 0.711, 14.435], [7.36, 2.003, 16.304], [7.38, 7.337, 16.291], [7.385, 4.69, 16.288], [4.71, 2.003, 16.322], [4.699, 7.326, 16.288], [4.699, 4.7, 16.288], [2.015, 2.007, 16.336], [2.032, 7.336, 16.266], [2.032, 4.691, 16.264], [6.038, 0.65, 18.268], [6.042, 6.018, 18.243], [6.034, 3.36, 18.251], [3.367, 0.664, 18.257], [3.362, 6.017, 18.229], [3.365, 3.342, 18.263], [0.689, 0.665, 18.253], [0.696, 6.018, 18.227], [0.685, 3.347, 18.276], [4.694, 7.345, 20.22], [4.69, 4.684, 20.215], [4.703, 2.012, 20.22], [2.029, 7.345, 20.226], [2.029, 4.694, 20.195], [2.021, 1.998, 20.178], [7.39, 7.349, 20.211], [7.357, 4.68, 20.201], [7.37, 2.007, 20.218]]}, "structure_relaxed_in_r2scan": {"lattice_angstrom": [[8.019, 0.0, 0.0], [0.0, 8.019, 0.0], [2.395, 2.769, 36.788]], "species": ["Ir", "Ir", "Ir", "Ir", "Ir", "Ir", "Ir", "Ir", "Ir", "Ir", "Ir", "Ir", "Ir", "Ir", "Ir", "Ir", "Ir", "Ir", "As", "As", "As", "Ga", "Ga", "Ga", "Ir", "Ga", "As", "As", "As", "As", "Ga", "Ga", "Ga", "Ga", "As", "As", "As", "As", "Ga", "Ga", "Ga", "Ga", "As", "As", "As", "As", "Ga", "Ga", "Ga", "Ga", "As", "As", "As", "As", "Ga", "Ga", "Ga", "Ga", "As", "As", "As", "As", "Ga", "Ga", "Ga", "Ga", "As", "As", "As", "As", "Ga", "Ga", "Ga", "Ga", "As", "As", "As", "As", "Ga", "Ga", "Ga", "Ga", "As", "As", "Ir", "Ir", "Ir", "Ir", "As", "Ir", "Ir", "Ir", "Ir", "Ir", "Ir", "Ir", "Ir", "Ir", "Ir", "Ir", "Ir", "Ir", "Ir", "Ir", "Ir", "Ir", "Ir", "Ir", "Ir", "Ir", "Ir", "Ir", "Ir", "Ir", "Ir", "Ir", "Ir", "Ir", "Ir", "Ir", "Ir", "Ir", "Ir", "Ir", "Ir", "Ir", "Ir", "Ir", "Ir"], "cartesian_positions_angstrom": [[3.668, 5.914, -14.63], [0.997, 5.918, -14.608], [6.345, 0.572, -14.608], [3.67, 0.579, -14.611], [6.342, 5.917, -14.608], [6.322, 3.235, -14.595], [3.667, 3.27, -14.594], [0.956, 0.566, -14.596], [0.978, 3.25, -14.581], [2.319, 1.917, -12.734], [2.348, 7.291, -12.721], [7.647, 4.553, -12.714], [5.02, 7.271, -12.714], [4.993, 1.903, -12.652], [4.986, 4.576, -12.612], [7.69, 1.916, -12.546], [2.313, 4.604, -12.52], [7.703, 7.247, -12.566], [3.703, 6.105, -10.993], [3.514, 3.023, -10.971], [0.557, 5.738, -10.881], [1.23, 0.72, -10.888], [6.214, 0.574, -10.879], [6.458, 3.29, -10.826], [6.159, 5.941, -10.359], [2.134, 5.924, -8.984], [6.061, 7.76, -8.633], [6.075, 4.16, -8.59], [1.912, 0.248, -8.502], [1.985, 3.646, -8.399], [4.079, 0.034, -7.176], [4.028, 3.979, -7.119], [7.95, 0.019, -7.074], [8.019, 4.038, -7.06], [4.01, 6.025, -5.72], [4.054, 1.991, -5.684], [8.013, 6.038, -5.652], [7.977, 2.02, -5.658], [6.015, 2.005, -4.253], [6.015, 6.015, -4.253], [2.005, 2.005, -4.253], [2.005, 6.015, -4.253], [6.015, 4.01, -2.835], [6.015, 0.0, -2.835], [2.005, 4.01, -2.835], [2.005, 0.0, -2.835], [0.0, 0.0, -1.418], [0.0, 4.01, -1.418], [4.01, 0.0, -1.418], [4.01, 4.01, -1.418], [0.0, 2.005, 0.0], [0.0, 6.015, 0.0], [4.01, 2.005, 0.0], [4.01, 6.015, 0.0], [2.005, 6.015, 1.418], [2.005, 2.005, 1.418], [6.015, 6.015, 1.418], [6.015, 2.005, 1.418], [2.005, 0.0, 2.835], [2.005, 4.01, 2.835], [6.015, 0.0, 2.835], [6.015, 4.01, 2.835], [4.01, 4.01, 4.253], [4.01, 0.0, 4.253], [8.019, 4.01, 4.253], [8.019, 0.0, 4.253], [4.016, 6.015, 5.696], [3.992, 2.005, 5.63], [8.002, 6.015, 5.697], [8.018, 2.005, 5.652], [5.988, 2.005, 7.025], [2.009, 2.006, 7.058], [1.998, 6.016, 7.113], [6.008, 6.016, 7.168], [5.953, 0.087, 8.534], [5.952, 3.926, 8.532], [1.983, 3.98, 8.519], [1.983, 0.033, 8.52], [7.994, 0.446, 9.948], [7.992, 3.569, 9.945], [3.92, 0.357, 10.06], [3.92, 3.656, 10.06], [5.938, 6.012, 10.857], [1.331, 6.019, 11.14], [0.35, 2.011, 11.846], [3.755, 2.009, 11.892], [7.457, 7.412, 12.357], [7.463, 4.627, 12.352], [6.068, 1.998, 12.356], [2.058, 7.95, 12.38], [2.064, 4.093, 12.387], [4.66, 4.612, 12.433], [4.655, 7.421, 12.43], [6.06, 6.017, 14.266], [3.346, 6.017, 14.299], [0.731, 6.014, 14.339], [6.061, 0.67, 14.412], [0.704, 3.292, 14.406], [0.7, 0.717, 14.41], [6.064, 3.341, 14.414], [3.394, 3.293, 14.425], [3.394, 0.719, 14.424], [7.382, 2.005, 16.33], [7.396, 7.339, 16.313], [7.396, 4.692, 16.306], [4.726, 2.003, 16.333], [4.719, 7.33, 16.308], [4.72, 4.694, 16.311], [2.034, 2.005, 16.348], [2.047, 7.332, 16.29], [2.042, 4.696, 16.289], [6.054, 0.649, 18.285], [6.055, 6.013, 18.268], [6.05, 3.36, 18.271], [3.383, 0.668, 18.276], [3.378, 6.017, 18.25], [3.381, 3.344, 18.282], [0.707, 0.668, 18.272], [0.719, 6.019, 18.25], [0.702, 3.347, 18.301], [4.713, 7.343, 20.245], [4.706, 4.683, 20.255], [4.719, 2.008, 20.248], [2.049, 7.344, 20.258], [2.043, 4.686, 20.245], [2.045, 1.996, 20.215], [7.406, 7.346, 20.239], [7.376, 4.681, 20.233], [7.389, 2.006, 20.242]]}}, {"contact_face": "(111)", "contact_strains_percent": [2.2, -1.7], "area_angstrom2": 96.5, "formula": "As42Ga50Ir90", "electron_barrier_eV": 0.81, "hole_barrier_eV": 0.42, "interface_energy_J_per_m2": 1.26, "rough_electron_barriers_at_the_semiconductors_upper_and_lower_faces_from_the_field_in_its_middle_eV": [0.98, 0.64], "depth_of_the_deepest_atom_whose_bonding_differs_from_the_bulks_angstrom": 4.1, "k_mesh": [4, 2, 1], "largest_force_eV_per_angstrom": 0.066, "relaxation_settled": true, "thickest_mixed_layer_angstrom": 0.5, "contact_atoms": 90, "contact_atoms_over_3.6_angstrom_from_the_semiconductors": 58, "structure_from_the_learned_potential": {"lattice_angstrom": [[-8.019, 0.0, 0.0], [-4.01, -12.029, 0.0], [0.67, 0.222, 35.296]], "species": ["Ir", "Ir", "Ir", "Ir", "Ir", "Ir", "Ir", "Ir", "Ir", "Ir", "Ir", "Ir", "Ir", "Ir", "Ir", "Ir", "Ir", "Ir", "Ir", "Ir", "Ir", "Ir", "Ir", "Ir", "Ir", "Ir", "Ir", "Ir", "Ir", "Ir", "Ga", "Ga", "Ga", "Ga", "Ga", "Ga", "Ga", "Ir", "As", "As", "As", "As", "As", "As", "Ga", "Ga", "Ga", "Ga", "Ga", "Ga", "As", "As", "As", "As", "As", "As", "Ga", "Ga", "Ga", "Ga", "Ga", "Ga", "As", "As", "As", "As", "As", "As", "Ga", "Ga", "Ga", "Ga", "Ga", "Ga", "As", "As", "As", "As", "As", "As", "Ga", "Ga", "Ga", "Ga", "Ga", "Ga", "As", "As", "As", "As", "As", "As", "Ga", "Ga", "Ga", "Ga", "Ga", "Ga", "As", "As", "As", "As", "As", "As", "Ga", "Ga", "Ga", "Ga", "Ga", "Ga", "As", "As", "As", "As", "As", "As", "Ga", "Ga", "Ga", "Ga", "Ga", "Ga", "Ir", "Ir", "Ga", "Ir", "Ir", "Ir", "Ir", "Ir", "Ir", "Ir", "Ir", "Ir", "Ir", "Ir", "Ir", "Ir", "Ir", "Ir", "Ir", "Ir", "Ir", "Ir", "Ir", "Ir", "Ir", "Ir", "Ir", "Ir", "Ir", "Ir", "Ir", "Ir", "Ir", "Ir", "Ir", "Ir", "Ir", "Ir", "Ir", "Ir", "Ir", "Ir", "Ir", "Ir", "Ir", "Ir", "Ir", "Ir", "Ir", "Ir", "Ir", "Ir", "Ir", "Ir", "Ir", "Ir", "Ir", "Ir", "Ir", "Ir"], "cartesian_positions_angstrom": [[-8.018, -2.278, -14.439], [-4.012, -9.439, -14.405], [-4.011, -4.6, -14.408], [-8.019, -11.854, -14.382], [-2.667, -7.037, -14.382], [-5.353, -7.037, -14.39], [-5.35, -11.868, -14.366], [-10.689, -11.866, -14.357], [-6.697, -9.456, -14.364], [-9.339, -9.458, -14.35], [-2.677, -2.231, -14.348], [-5.346, -2.23, -14.35], [-6.694, -4.657, -14.371], [-8.02, -7.035, -14.351], [-9.346, -4.66, -14.363], [-8.021, -0.705, -12.24], [-4.01, -7.844, -12.229], [-5.318, -5.46, -12.224], [-2.702, -5.462, -12.22], [-6.718, -3.048, -12.199], [-1.3, -3.049, -12.195], [-10.715, -10.227, -12.183], [-5.325, -10.23, -12.186], [-6.668, -7.854, -12.172], [-9.368, -7.853, -12.16], [-2.673, -0.618, -12.126], [-5.346, -0.615, -12.12], [-4.01, -3.088, -12.112], [-8.017, -10.28, -12.055], [-8.018, -5.444, -11.941], [-4.001, -11.271, -10.254], [-5.54, -2.252, -10.102], [-2.484, -2.256, -10.102], [-9.632, -5.983, -10.052], [-6.404, -5.976, -10.051], [-9.534, -9.898, -10.018], [-6.495, -9.906, -10.014], [-8.018, -12.017, -9.766], [-6.31, -0.211, -8.687], [-1.702, -0.203, -8.695], [-6.111, -7.976, -8.577], [-9.924, -7.977, -8.572], [-2.027, -4.075, -8.508], [-5.988, -4.071, -8.506], [-8.022, -12.018, -7.239], [-4.01, -7.996, -7.235], [-8.019, -3.961, -7.14], [-4.007, -4.068, -7.063], [-8.017, -7.99, -7.032], [-12.028, -12.022, -6.842], [-8.019, -5.967, -5.669], [-8.02, -2.051, -5.609], [-4.009, -6.069, -5.675], [-4.009, -1.98, -5.736], [-8.018, -10.06, -5.714], [-4.009, -9.932, -5.673], [-6.015, -10.024, -4.253], [-6.015, -6.015, -4.253], [-10.024, -10.024, -4.253], [-10.024, -6.015, -4.253], [-2.005, -2.005, -4.253], [-6.015, -2.005, -4.253], [-6.015, -8.019, -2.835], [-6.015, -4.01, -2.835], [-10.024, -8.019, -2.835], [-2.005, -4.01, -2.835], [-2.005, 0.0, -2.835], [-6.015, 0.0, -2.835], [-4.01, -12.029, -1.418], [-4.01, -8.019, -1.418], [-8.019, -12.029, -1.418], [-8.019, -8.019, -1.418], [-8.019, -4.01, -1.418], [-4.01, -4.01, -1.418], [-4.01, -10.024, 0.0], [-4.01, -6.015, 0.0], [-8.019, -10.024, 0.0], [-8.019, -6.015, 0.0], [-8.019, -2.005, 0.0], [-4.01, -2.005, 0.0], [-6.015, -2.005, 1.418], [-10.024, -10.024, 1.418], [-2.005, -2.005, 1.418], [-6.015, -10.024, 1.418], [-6.015, -6.015, 1.418], [-2.005, -6.015, 1.418], [-10.024, -12.029, 2.835], [-10.024, -8.019, 2.835], [-6.015, -12.029, 2.835], [-6.015, -8.019, 2.835], [-6.015, -4.01, 2.835], [-2.005, -4.01, 2.835], [-4.01, -4.01, 4.253], [-8.019, -12.029, 4.253], [-8.019, -4.01, 4.253], [-4.01, -12.029, 4.253], [-4.01, -8.019, 4.253], [-8.019, -8.019, 4.253], [-4.018, -2.014, 5.685], [-8.007, -10.019, 5.689], [-8.014, -2.014, 5.686], [-4.027, -10.019, 5.688], [-4.02, -6.013, 5.641], [-8.013, -6.013, 5.641], [-2.007, -6.01, 7.024], [-6.017, -5.995, 7.057], [-10.027, -10.057, 7.087], [-2.007, -1.958, 7.103], [-6.016, -2.088, 7.131], [-6.017, -9.972, 7.157], [-10.028, -8.006, 8.471], [-2.009, -4.019, 8.474], [-6.016, -0.059, 8.509], [-6.017, -11.996, 8.568], [-6.018, -7.912, 8.558], [-6.018, -4.096, 8.594], [-8.111, -7.594, 9.933], [-3.925, -7.592, 9.933], [-8.129, -4.445, 9.954], [-3.906, -4.447, 9.954], [-7.967, -0.032, 9.994], [-4.064, -0.03, 9.995], [-8.646, -6.012, 11.872], [-3.384, -6.012, 11.874], [-6.014, -10.717, 12.022], [-11.383, -10.767, 12.064], [-8.665, -10.766, 12.063], [-2.005, -3.584, 12.068], [-10.024, -8.434, 12.07], [-0.674, -1.218, 12.084], [-3.337, -1.222, 12.084], [-6.014, -1.178, 12.121], [-4.688, -3.524, 12.127], [-7.341, -3.523, 12.126], [-4.688, -8.38, 12.147], [-7.34, -8.381, 12.143], [-6.014, -5.943, 12.148], [-10.025, -6.759, 14.21], [-7.34, -11.6, 14.27], [-4.688, -11.604, 14.276], [-3.336, -4.386, 14.264], [-8.695, -4.387, 14.26], [-10.024, -11.58, 14.282], [-3.35, -9.183, 14.293], [-8.678, -9.185, 14.295], [-4.669, -6.784, 14.284], [-7.361, -6.784, 14.274], [-2.008, -1.976, 14.302], [-6.015, -9.217, 14.333], [-6.014, -4.389, 14.305], [-4.676, -1.945, 14.318], [-7.351, -1.945, 14.312], [-7.364, -5.191, 16.472], [-2.005, -5.197, 16.452], [-8.691, -7.586, 16.478], [-4.666, -5.189, 16.481], [-3.339, -7.589, 16.486], [-10.023, -10.004, 16.482], [-6.015, -7.579, 16.494], [-4.67, -10.018, 16.491], [-7.347, -0.38, 16.51], [-7.36, -10.005, 16.494], [-2.006, -0.375, 16.464], [-8.683, -2.787, 16.485], [-4.679, -0.37, 16.506], [-3.346, -2.784, 16.509], [-6.015, -2.798, 16.472], [-8.688, -6.017, 18.725], [-3.339, -6.008, 18.726], [-10.016, -8.41, 18.729], [-6.018, -6.021, 18.722], [-4.681, -8.409, 18.705], [-11.362, -10.806, 18.734], [-7.353, -8.413, 18.71], [-6.012, -10.824, 18.74], [-0.673, -1.206, 18.718], [-8.689, -10.811, 18.751], [-3.339, -1.206, 18.73], [-1.999, -3.606, 18.718], [-6.012, -1.182, 18.71], [-4.683, -3.596, 18.714], [-7.351, -3.628, 18.706]]}, "structure_relaxed_in_r2scan": {"lattice_angstrom": [[-8.019, 0.0, 0.0], [-4.01, -12.029, 0.0], [0.662, 0.194, 35.313]], "species": ["Ir", "Ir", "Ir", "Ir", "Ir", "Ir", "Ir", "Ir", "Ir", "Ir", "Ir", "Ir", "Ir", "Ir", "Ir", "Ir", "Ir", "Ir", "Ir", "Ir", "Ir", "Ir", "Ir", "Ir", "Ir", "Ir", "Ir", "Ir", "Ir", "Ir", "Ga", "Ga", "Ga", "Ga", "Ga", "Ga", "Ga", "Ir", "As", "As", "As", "As", "As", "As", "Ga", "Ga", "Ga", "Ga", "Ga", "Ga", "As", "As", "As", "As", "As", "As", "Ga", "Ga", "Ga", "Ga", "Ga", "Ga", "As", "As", "As", "As", "As", "As", "Ga", "Ga", "Ga", "Ga", "Ga", "Ga", "As", "As", "As", "As", "As", "As", "Ga", "Ga", "Ga", "Ga", "Ga", "Ga", "As", "As", "As", "As", "As", "As", "Ga", "Ga", "Ga", "Ga", "Ga", "Ga", "As", "As", "As", "As", "As", "As", "Ga", "Ga", "Ga", "Ga", "Ga", "Ga", "As", "As", "As", "As", "As", "As", "Ga", "Ga", "Ga", "Ga", "Ga", "Ga", "Ir", "Ir", "Ga", "Ir", "Ir", "Ir", "Ir", "Ir", "Ir", "Ir", "Ir", "Ir", "Ir", "Ir", "Ir", "Ir", "Ir", "Ir", "Ir", "Ir", "Ir", "Ir", "Ir", "Ir", "Ir", "Ir", "Ir", "Ir", "Ir", "Ir", "Ir", "Ir", "Ir", "Ir", "Ir", "Ir", "Ir", "Ir", "Ir", "Ir", "Ir", "Ir", "Ir", "Ir", "Ir", "Ir", "Ir", "Ir", "Ir", "Ir", "Ir", "Ir", "Ir", "Ir", "Ir", "Ir", "Ir", "Ir", "Ir", "Ir"], "cartesian_positions_angstrom": [[-8.018, -2.258, -14.43], [-4.009, -9.431, -14.406], [-4.009, -4.599, -14.394], [-8.016, -11.852, -14.389], [-2.663, -7.036, -14.41], [-5.349, -7.035, -14.405], [-5.345, -11.869, -14.379], [-10.688, -11.859, -14.373], [-6.69, -9.444, -14.373], [-9.341, -9.451, -14.362], [-2.67, -2.23, -14.361], [-5.345, -2.225, -14.359], [-6.69, -4.64, -14.375], [-8.018, -7.031, -14.37], [-9.349, -4.641, -14.372], [-8.022, -0.684, -12.238], [-4.01, -7.847, -12.25], [-5.323, -5.471, -12.215], [-2.705, -5.474, -12.216], [-6.715, -3.037, -12.189], [-1.306, -3.039, -12.186], [-10.716, -10.225, -12.179], [-5.332, -10.23, -12.185], [-6.671, -7.847, -12.198], [-9.374, -7.844, -12.191], [-2.685, -0.617, -12.154], [-5.34, -0.613, -12.151], [-4.014, -3.087, -12.139], [-8.024, -10.27, -12.08], [-8.023, -5.47, -12.016], [-4.016, -11.274, -10.234], [-5.517, -2.248, -10.102], [-2.496, -2.25, -10.103], [-9.627, -5.935, -10.055], [-6.425, -5.931, -10.055], [-9.548, -9.899, -10.019], [-6.5, -9.9, -10.025], [-8.026, -12.014, -9.773], [-6.294, -0.2, -8.669], [-1.738, -0.2, -8.663], [-6.122, -7.963, -8.583], [-9.92, -7.962, -8.577], [-2.028, -4.055, -8.492], [-5.993, -4.052, -8.494], [-8.021, -12.018, -7.208], [-4.012, -7.997, -7.252], [-8.02, -3.957, -7.133], [-4.01, -4.082, -7.059], [-8.02, -7.988, -7.036], [-12.028, -12.038, -6.843], [-8.019, -5.966, -5.669], [-8.02, -2.056, -5.603], [-4.011, -6.077, -5.675], [-4.01, -1.991, -5.728], [-8.02, -10.051, -5.707], [-4.01, -9.931, -5.682], [-6.015, -10.024, -4.253], [-6.015, -6.015, -4.253], [-10.024, -10.024, -4.253], [-10.024, -6.015, -4.253], [-2.005, -2.005, -4.253], [-6.015, -2.005, -4.253], [-6.015, -8.019, -2.835], [-6.015, -4.01, -2.835], [-10.024, -8.019, -2.835], [-2.005, -4.01, -2.835], [-2.005, 0.0, -2.835], [-6.015, 0.0, -2.835], [-4.01, -12.029, -1.418], [-4.01, -8.019, -1.418], [-8.019, -12.029, -1.418], [-8.019, -8.019, -1.418], [-8.019, -4.01, -1.418], [-4.01, -4.01, -1.418], [-4.01, -10.024, 0.0], [-4.01, -6.015, 0.0], [-8.019, -10.024, 0.0], [-8.019, -6.015, 0.0], [-8.019, -2.005, 0.0], [-4.01, -2.005, 0.0], [-6.015, -2.005, 1.418], [-10.024, -10.024, 1.418], [-2.005, -2.005, 1.418], [-6.015, -10.024, 1.418], [-6.015, -6.015, 1.418], [-2.005, -6.015, 1.418], [-10.024, -12.029, 2.835], [-10.024, -8.019, 2.835], [-6.015, -12.029, 2.835], [-6.015, -8.019, 2.835], [-6.015, -4.01, 2.835], [-2.005, -4.01, 2.835], [-4.01, -4.01, 4.253], [-8.019, -12.029, 4.253], [-8.019, -4.01, 4.253], [-4.01, -12.029, 4.253], [-4.01, -8.019, 4.253], [-8.019, -8.019, 4.253], [-4.004, -2.013, 5.683], [-8.006, -10.017, 5.688], [-8.022, -2.013, 5.683], [-4.024, -10.017, 5.688], [-4.006, -6.013, 5.636], [-8.021, -6.014, 5.637], [-2.005, -6.006, 7.04], [-6.014, -6.017, 7.03], [-10.025, -10.05, 7.088], [-2.003, -1.953, 7.121], [-6.013, -2.092, 7.106], [-6.016, -9.977, 7.156], [-10.025, -8.003, 8.48], [-2.002, -4.012, 8.487], [-6.011, -0.064, 8.48], [-6.012, -11.987, 8.58], [-6.014, -7.92, 8.551], [-6.011, -4.108, 8.547], [-8.096, -7.576, 9.941], [-3.931, -7.576, 9.943], [-8.086, -4.417, 9.948], [-3.936, -4.424, 9.949], [-7.941, -0.024, 9.99], [-4.08, -0.008, 9.993], [-8.643, -5.982, 11.917], [-3.377, -5.983, 11.91], [-6.004, -10.727, 12.058], [-11.371, -10.757, 12.053], [-8.654, -10.742, 12.055], [-1.997, -3.576, 12.077], [-10.018, -8.426, 12.075], [-0.68, -1.196, 12.081], [-3.321, -1.206, 12.084], [-6.008, -1.147, 12.114], [-4.679, -3.506, 12.118], [-7.335, -3.509, 12.113], [-4.69, -8.356, 12.155], [-7.333, -8.365, 12.148], [-6.009, -5.946, 12.133], [-10.022, -6.767, 14.218], [-7.347, -11.597, 14.288], [-4.677, -11.598, 14.286], [-3.336, -4.389, 14.267], [-8.685, -4.387, 14.267], [-10.019, -11.59, 14.282], [-3.341, -9.187, 14.293], [-8.682, -9.189, 14.302], [-4.672, -6.775, 14.29], [-7.351, -6.776, 14.287], [-2.002, -1.972, 14.292], [-6.008, -9.2, 14.332], [-6.01, -4.391, 14.294], [-4.68, -1.943, 14.312], [-7.344, -1.943, 14.306], [-7.355, -5.194, 16.494], [-2.002, -5.206, 16.472], [-8.685, -7.6, 16.491], [-4.67, -5.196, 16.501], [-3.341, -7.604, 16.493], [-10.022, -10.014, 16.501], [-6.013, -7.594, 16.514], [-4.672, -10.021, 16.505], [-7.341, -0.391, 16.514], [-7.359, -10.018, 16.507], [-2.001, -0.395, 16.485], [-8.683, -2.796, 16.496], [-4.678, -0.385, 16.518], [-3.345, -2.795, 16.511], [-6.013, -2.804, 16.494], [-8.694, -6.025, 18.718], [-3.341, -6.021, 18.711], [-10.024, -8.423, 18.723], [-6.021, -6.028, 18.722], [-4.687, -8.423, 18.71], [-11.367, -10.82, 18.731], [-7.361, -8.425, 18.71], [-6.018, -10.833, 18.733], [-0.674, -1.211, 18.712], [-8.693, -10.822, 18.741], [-3.344, -1.215, 18.723], [-2.005, -3.61, 18.717], [-6.017, -1.202, 18.71], [-4.688, -3.603, 18.715], [-7.354, -3.62, 18.707]]}}, {"contact_face": "(111)", "contact_strains_percent": [4.3, 0.4], "area_angstrom2": 80.4, "formula": "As36Ga42Ir73", "electron_barrier_eV": 0.67, "hole_barrier_eV": 0.55, "interface_energy_J_per_m2": 1.33, "depth_of_the_deepest_atom_whose_bonding_differs_from_the_bulks_angstrom": 4.1, "k_mesh": [6, 2, 1], "largest_force_eV_per_angstrom": 0.076, "relaxation_settled": true, "thickest_mixed_layer_angstrom": 0.5, "contact_atoms": 73, "contact_atoms_over_3.6_angstrom_from_the_semiconductors": 48, "structure_from_the_learned_potential": {"lattice_angstrom": [[4.01, 4.01, 0.0], [-12.029, 8.019, 0.0], [-0.572, 0.666, 35.399]], "species": ["Ir", "Ir", "Ir", "Ir", "Ir", "Ir", "Ir", "Ir", "Ir", "Ir", "Ir", "Ir", "Ir", "Ir", "Ir", "Ir", "Ir", "Ir", "Ir", "Ir", "Ir", "Ir", "Ir", "Ir", "As", "Ga", "Ga", "Ga", "Ga", "Ga", "Ir", "As", "As", "As", "As", "As", "Ga", "Ga", "Ga", "Ga", "Ga", "As", "As", "As", "As", "As", "Ga", "Ga", "Ga", "Ga", "Ga", "As", "As", "As", "As", "As", "Ga", "Ga", "Ga", "Ga", "Ga", "As", "As", "As", "As", "As", "Ga", "Ga", "Ga", "Ga", "Ga", "As", "As", "As", "As", "As", "Ga", "Ga", "Ga", "Ga", "Ga", "As", "As", "As", "As", "As", "Ga", "Ga", "Ga", "Ga", "Ga", "As", "As", "As", "As", "As", "Ga", "Ga", "Ga", "Ga", "Ga", "Ga", "Ga", "Ir", "Ir", "Ir", "Ir", "Ir", "Ir", "Ir", "Ir", "Ir", "Ir", "Ir", "Ir", "Ir", "Ir", "Ir", "Ir", "Ir", "Ir", "Ir", "Ir", "Ir", "Ir", "Ir", "Ir", "Ir", "Ir", "Ir", "Ir", "Ir", "Ir", "Ir", "Ir", "Ir", "Ir", "Ir", "Ir", "Ir", "Ir", "Ir", "Ir", "Ir", "Ir", "Ir", "Ir", "Ir", "Ir", "Ir", "Ir"], "cartesian_positions_angstrom": [[-9.969, 8.008, -14.357], [-0.584, 0.675, -14.349], [-4.612, 6.691, -14.328], [-1.271, 3.363, -14.345], [-3.956, 3.989, -14.335], [0.75, 5.38, -14.343], [-7.274, 7.334, -14.316], [-7.986, 10.017, -14.317], [-1.936, 6.025, -14.303], [-6.605, 4.687, -14.296], [-5.296, 9.382, -14.281], [1.413, 2.68, -14.306], [-8.438, 8.443, -12.209], [0.277, 3.831, -12.187], [-1.694, 1.84, -12.169], [-5.041, 5.17, -12.151], [-2.432, 4.483, -12.15], [-3.079, 7.14, -12.143], [-5.715, 7.81, -12.125], [-6.454, 10.512, -12.104], [2.943, 3.165, -12.111], [0.968, 1.104, -12.095], [-7.718, 5.812, -12.045], [-0.368, 6.491, -12.056], [0.038, 2.383, -10.244], [-1.955, 6.096, -10.097], [-5.181, 9.732, -10.062], [-8.318, 9.652, -10.082], [-6.148, 5.962, -10.043], [-2.96, 2.254, -10.027], [-11.989, 7.99, -9.637], [-9.607, 7.894, -8.892], [1.638, 4.076, -8.948], [-5.976, 7.946, -8.549], [-2.076, 4.094, -8.569], [-2.029, 8.018, -8.521], [-12.019, 8.008, -7.212], [-4.042, 4.061, -7.095], [-4.0, 7.97, -7.085], [-0.03, 3.996, -7.071], [-7.992, 8.021, -7.028], [0.005, 1.957, -5.715], [-8.018, 5.986, -5.67], [-8.019, 10.067, -5.699], [0.004, 6.03, -5.69], [-4.014, 6.012, -5.635], [-6.015, 10.024, -4.253], [-2.005, 6.015, -4.253], [-6.015, 6.015, -4.253], [2.005, 2.005, -4.253], [-2.005, 2.005, -4.253], [-10.024, 8.019, -2.835], [-6.015, 4.01, -2.835], [-6.015, 8.019, -2.835], [2.005, 4.01, -2.835], [-2.005, 4.01, -2.835], [-4.01, 8.019, -1.418], [0.0, 4.01, -1.418], [-4.01, 4.01, -1.418], [-8.019, 8.019, -1.418], [0.0, 0.0, -1.418], [-8.019, 6.015, 0.0], [0.0, 6.015, 0.0], [-4.01, 6.015, 0.0], [-8.019, 10.024, 0.0], [0.0, 2.005, 0.0], [-2.005, 6.015, 1.418], [2.005, 2.005, 1.418], [-2.005, 2.005, 1.418], [-6.015, 6.015, 1.418], [-6.015, 10.024, 1.418], [-2.005, 8.019, 2.835], [2.005, 4.01, 2.835], [-2.005, 4.01, 2.835], [-6.015, 8.019, 2.835], [-10.024, 8.019, 2.835], [0.0, 4.01, 4.253], [-8.019, 8.019, 4.253], [0.0, 0.0, 4.253], [-4.01, 4.01, 4.253], [-4.01, 8.019, 4.253], [-0.028, 6.038, 5.613], [-7.997, 10.022, 5.721], [-0.015, 2.017, 5.729], [-4.055, 6.003, 5.653], [-7.983, 5.987, 5.676], [-2.035, 6.05, 6.987], [-2.104, 2.028, 7.072], [-5.943, 9.954, 7.116], [-10.011, 10.018, 7.16], [-6.002, 6.026, 7.156], [-1.909, 4.104, 8.412], [-9.784, 7.944, 8.533], [-2.162, 7.947, 8.524], [1.884, 4.107, 8.561], [-6.004, 7.975, 8.626], [-4.094, 7.804, 10.161], [-0.045, 4.075, 10.169], [-7.868, 8.038, 10.262], [-2.994, 5.014, 10.341], [-0.868, 7.16, 10.366], [-6.996, 11.179, 10.416], [-1.055, 1.15, 10.442], [-1.312, 5.512, 12.159], [-4.075, 6.238, 12.205], [-7.387, 9.54, 12.229], [-0.666, 2.833, 12.229], [-3.372, 3.514, 12.31], [-9.345, 7.532, 12.331], [1.294, 4.842, 12.332], [-6.719, 6.845, 12.336], [-4.653, 8.903, 12.338], [-6.042, 4.267, 12.339], [1.995, 2.179, 12.379], [-0.003, 0.161, 12.402], [-1.8, 3.985, 14.467], [-2.481, 6.647, 14.45], [-5.15, 7.344, 14.476], [-4.471, 4.663, 14.474], [-5.84, 9.997, 14.505], [0.84, 3.308, 14.505], [-8.497, 10.652, 14.522], [-7.794, 8.011, 14.526], [-10.476, 8.66, 14.531], [-1.157, 1.319, 14.524], [0.196, 5.988, 14.53], [-7.183, 5.34, 14.552], [-2.268, 2.449, 16.688], [0.408, 1.771, 16.685], [-0.264, 4.435, 16.683], [2.403, 3.763, 16.687], [-6.953, 11.132, 16.685], [-8.287, 6.448, 16.702], [-5.597, 5.784, 16.664], [-8.934, 9.109, 16.708], [-6.272, 8.46, 16.689], [-3.602, 7.774, 16.664], [-0.943, 7.11, 16.664], [-2.939, 5.119, 16.651], [1.292, 4.906, 18.893], [-0.055, 0.2, 18.888], [-0.726, 2.895, 18.89], [1.946, 2.227, 18.911], [-7.4, 9.574, 18.915], [-4.722, 8.907, 18.917], [-6.063, 4.216, 18.911], [-9.393, 7.55, 18.917], [-6.728, 6.895, 18.9], [-4.066, 6.242, 18.897], [-1.389, 5.578, 18.903], [-3.386, 3.583, 18.873]]}, "structure_relaxed_in_r2scan": {"lattice_angstrom": [[4.01, 4.01, 0.0], [-12.029, 8.019, 0.0], [-0.577, 0.653, 35.352]], "species": ["Ir", "Ir", "Ir", "Ir", "Ir", "Ir", "Ir", "Ir", "Ir", "Ir", "Ir", "Ir", "Ir", "Ir", "Ir", "Ir", "Ir", "Ir", "Ir", "Ir", "Ir", "Ir", "Ir", "Ir", "As", "Ga", "Ga", "Ga", "Ga", "Ga", "Ir", "As", "As", "As", "As", "As", "Ga", "Ga", "Ga", "Ga", "Ga", "As", "As", "As", "As", "As", "Ga", "Ga", "Ga", "Ga", "Ga", "As", "As", "As", "As", "As", "Ga", "Ga", "Ga", "Ga", "Ga", "As", "As", "As", "As", "As", "Ga", "Ga", "Ga", "Ga", "Ga", "As", "As", "As", "As", "As", "Ga", "Ga", "Ga", "Ga", "Ga", "As", "As", "As", "As", "As", "Ga", "Ga", "Ga", "Ga", "Ga", "As", "As", "As", "As", "As", "Ga", "Ga", "Ga", "Ga", "Ga", "Ga", "Ga", "Ir", "Ir", "Ir", "Ir", "Ir", "Ir", "Ir", "Ir", "Ir", "Ir", "Ir", "Ir", "Ir", "Ir", "Ir", "Ir", "Ir", "Ir", "Ir", "Ir", "Ir", "Ir", "Ir", "Ir", "Ir", "Ir", "Ir", "Ir", "Ir", "Ir", "Ir", "Ir", "Ir", "Ir", "Ir", "Ir", "Ir", "Ir", "Ir", "Ir", "Ir", "Ir", "Ir", "Ir", "Ir", "Ir", "Ir", "Ir"], "cartesian_positions_angstrom": [[-9.951, 8.062, -14.314], [-0.585, 0.727, -14.337], [-4.62, 6.751, -14.334], [-1.294, 3.432, -14.354], [-3.967, 4.039, -14.319], [0.732, 5.418, -14.311], [-7.267, 7.358, -14.305], [-7.993, 10.076, -14.318], [-1.936, 6.078, -14.288], [-6.627, 4.723, -14.269], [-5.322, 9.431, -14.259], [1.374, 2.719, -14.294], [-8.399, 8.505, -12.204], [0.246, 3.866, -12.188], [-1.713, 1.918, -12.176], [-5.062, 5.233, -12.152], [-2.449, 4.535, -12.16], [-3.1, 7.168, -12.134], [-5.737, 7.858, -12.144], [-6.518, 10.58, -12.051], [2.926, 3.25, -12.154], [0.95, 1.169, -12.088], [-7.766, 5.851, -11.996], [-0.37, 6.546, -12.021], [-0.016, 2.397, -10.231], [-1.973, 6.129, -10.085], [-5.278, 9.855, -9.999], [-8.65, 9.541, -10.029], [-6.178, 5.941, -10.025], [-2.913, 2.255, -10.006], [-11.966, 7.83, -9.78], [-9.719, 7.86, -8.599], [1.739, 4.088, -8.887], [-5.96, 7.943, -8.552], [-2.082, 4.13, -8.528], [-2.019, 8.021, -8.487], [-12.006, 7.974, -7.253], [-4.041, 4.052, -7.061], [-3.997, 7.957, -7.082], [-0.022, 3.968, -7.07], [-7.877, 8.002, -6.967], [0.001, 1.929, -5.726], [-8.01, 5.962, -5.651], [-8.015, 10.064, -5.69], [0.004, 6.012, -5.686], [-4.016, 6.01, -5.621], [-6.015, 10.024, -4.253], [-2.005, 6.015, -4.253], [-6.015, 6.015, -4.253], [2.005, 2.005, -4.253], [-2.005, 2.005, -4.253], [-10.024, 8.019, -2.835], [-6.015, 4.01, -2.835], [-6.015, 8.019, -2.835], [2.005, 4.01, -2.835], [-2.005, 4.01, -2.835], [-4.01, 8.019, -1.418], [0.0, 4.01, -1.418], [-4.01, 4.01, -1.418], [-8.019, 8.019, -1.418], [0.0, 0.0, -1.418], [-8.019, 6.015, 0.0], [0.0, 6.015, 0.0], [-4.01, 6.015, 0.0], [-8.019, 10.024, 0.0], [0.0, 2.005, 0.0], [-2.005, 6.015, 1.418], [2.005, 2.005, 1.418], [-2.005, 2.005, 1.418], [-6.015, 6.015, 1.418], [-6.015, 10.024, 1.418], [-2.005, 8.019, 2.835], [2.005, 4.01, 2.835], [-2.005, 4.01, 2.835], [-6.015, 8.019, 2.835], [-10.024, 8.019, 2.835], [0.0, 4.01, 4.253], [-8.019, 8.019, 4.253], [0.0, 0.0, 4.253], [-4.01, 4.01, 4.253], [-4.01, 8.019, 4.253], [-0.018, 6.038, 5.61], [-8.0, 10.02, 5.712], [-0.01, 2.013, 5.719], [-4.05, 6.002, 5.65], [-7.98, 5.99, 5.666], [-2.021, 6.047, 6.982], [-2.093, 2.025, 7.069], [-5.943, 9.955, 7.101], [-10.011, 10.003, 7.158], [-6.003, 6.012, 7.148], [-1.884, 4.099, 8.399], [-9.764, 7.935, 8.527], [-2.179, 7.942, 8.505], [1.884, 4.09, 8.535], [-5.991, 7.973, 8.583], [-4.115, 7.795, 10.168], [-0.037, 4.089, 10.17], [-7.823, 8.02, 10.249], [-2.992, 4.98, 10.343], [-0.897, 7.211, 10.39], [-6.98, 11.158, 10.422], [-1.074, 1.115, 10.456], [-1.324, 5.53, 12.153], [-4.092, 6.225, 12.191], [-7.404, 9.523, 12.243], [-0.626, 2.833, 12.238], [-3.384, 3.517, 12.361], [-9.334, 7.536, 12.332], [1.291, 4.818, 12.34], [-6.74, 6.835, 12.332], [-4.639, 8.905, 12.34], [-6.052, 4.272, 12.354], [1.997, 2.175, 12.389], [0.016, 0.152, 12.417], [-1.795, 3.988, 14.455], [-2.482, 6.668, 14.458], [-5.154, 7.345, 14.46], [-4.492, 4.668, 14.493], [-5.832, 10.0, 14.492], [0.85, 3.3, 14.506], [-8.527, 10.646, 14.524], [-7.786, 8.007, 14.53], [-10.448, 8.67, 14.535], [-1.163, 1.336, 14.509], [0.194, 5.99, 14.522], [-7.175, 5.34, 14.576], [-2.273, 2.449, 16.677], [0.41, 1.775, 16.686], [-0.261, 4.439, 16.674], [2.397, 3.77, 16.686], [-6.956, 11.13, 16.686], [-8.294, 6.451, 16.712], [-5.596, 5.8, 16.684], [-8.938, 9.109, 16.719], [-6.274, 8.464, 16.678], [-3.604, 7.77, 16.673], [-0.953, 7.112, 16.683], [-2.93, 5.124, 16.638], [1.28, 4.932, 18.873], [-0.06, 0.23, 18.855], [-0.755, 2.923, 18.846], [1.92, 2.261, 18.888], [-7.421, 9.601, 18.871], [-4.741, 8.936, 18.868], [-6.076, 4.238, 18.878], [-9.407, 7.576, 18.893], [-6.74, 6.923, 18.862], [-4.084, 6.284, 18.861], [-1.42, 5.609, 18.86], [-3.395, 3.615, 18.837]]}}], "notes_on_the_results": {"notes": ["the search could add or remove atoms at the chemical potentials given, as if from a reservoir, and the interface energy includes what that gained; had the two crystals been their only source, with pure elements left over, the same cells would give 1.40 J/m², or less if those elements reacted in turn", "the calculated gap is 0.2 to 0.4 eV narrower than the measured one"]}, "run_times": ["structure search with the learned potential PET-MAD, 7 runs (120 to 182 atoms): 416 to 878 s each on 16 vCPUs (AMD EPYC, Intel Xeon).", "r²SCAN relaxation in our DFT code, 4 runs (129 to 182 atoms): 277 to 617 s each on 16 vCPUs (AMD EPYC, Intel Xeon).", "r²SCAN single point in our DFT code (133 atoms): 1,600 s on 16 vCPUs (AMD EPYC).", "r²SCAN single point in our DFT code (129 atoms): 400 s on 16 vCPUs (Intel Xeon).", "r²SCAN single point in our DFT code, 2 runs (151 to 182 atoms): 143 to 207 s each on 60 vCPUs (AMD EPYC)."]}